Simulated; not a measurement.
{"formula": "Sc12C5N", "space_group": "C2/m", "property": "magnetic moments under pressure", "method": {"name": "r²SCAN, from cells of slightly less and more volume with the shape and atoms relaxed, at 0 K", "program": "dft", "known_error": "In our tests of r²SCAN on three strongly magnetic metals, the net moment's fall with pressure was within 12% of the measured one in two of them, but three times too small in YFe₂, and in 29 crystals whose d ln m/d ln V was 1 or more, another meta-GGA found no magnetic order in half, and typically differed by a factor of two in the rest."}, "caution": "The crystal's structure or ground state is in some doubt; see the notes after the results.", "values": {"log_moment_slope_with_log_volume": 1.14, "hydrostatic_bulk_modulus_GPa": 85.1}, "structure": {"cell": {"a": 5.738, "b": 9.938, "c": 11.229, "beta": 99.8}, "sites": [["Sc", "4i", 0.1326, 0, 0.3888], ["Sc", "4i", 0.297, 0, 0.8887], ["Sc", "8j", 0.1281, 0.3348, 0.3888], ["Sc", "8j", 0.2041, 0.1663, 0.1112], ["C", "2a", 0, 0, 0], ["C", "4g", 0, 0.3332, 0], ["C", "4h", 0, 0.1667, 0.5], ["N", "2d", 0, 0.5, 0.5]], "relaxed_in": "r²SCAN", "starting_structure": "a calculated one from the Alexandria database"}, "ground_state": {"method": "r²SCAN", "program": "dft", "energy_above_hull_meV_per_atom": 14, "magnetic_order": "ferrimagnetic", "kind_of_order_is_decided_in_this_method": false}, "notes_on_the_results": {"notes": ["With 2% less and more volume (steps of 0.02 in ln V), and the shape and atoms relaxed, in the same magnetic order, the pressure changes by +1.78 and −1.63 GPa, which is a bulk modulus of 85.1 GPa. Each 1% of volume changes a by 0.27%, b by 0.28% and c by 0.45%, and the angles too.", "The integral of the spin density's size, which is 0.28 μB per atom, changes by −2.26% when squeezed and by +2.30% when stretched, so d ln m/d ln V is 1.14. The net moment changes by +0.034 and −0.030 μB per formula unit.", "The remaining notes are on the crystal's structure and ground state.", "The magnetic order is undecided, since a rougher run with opposed spins, which are slight within the atomic spheres, ended near or below parallel spins and wasn't followed up. DFT often gives a metal weak moments that the real one lacks, so this one's may not be real."]}, "run_times": {"this_property": ["r²SCAN relaxation in a fixed cell, 7 runs (18 atoms, 300 k-points, spin-polarised): from 67 s (2 steps) to 2.4 min (4 steps) on 16 vCPUs (AMD EPYC), summing to 12 min."]}}